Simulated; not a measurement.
{"material": "Pm-3n Mo₃Si(100) on P6₃/mmc Pt₂B(0001)", "family": "joints between two conductors", "design": {"substrate": "Pt2B", "film": "Mo3Si", "fit": 1}, "method": "One abrupt interface between two stoichiometric slabs in vacuum, at 0 K, with the film strained to the substrate. Indices are on the axes of each space group's standard setting. Each crystal was relaxed beforehand in r²SCAN+rVV10 in VASP. The learned potential PET-MAD ranked its faces and endings, and with D3 chose the arrangement, and but for magnetic metals and some other magnets set the film's thinning and inner displacements and each slab's far face, which DFT holds as they are. r²SCAN+rVV10 in our DFT code (PAW, 480 eV, dipole correction) relaxed up to 6 Å on each side of the interface, and the same atoms of each slab alone, for up to three pairs of endings. The values are those of the pair with the highest work of separation less the cost of its two cuts, which is the potential's less what the bare slabs gain in DFT.", "check_against_measurements": {"summary": "The works were compared with published values for 30 pairs. The 6 pairs of solid elements, whose values rest on estimated surface energies, were 0.27 J/m² off (root mean square), but the 24 of a metal on a carbide, nitride or boride, mostly measured as liquid drops and then raised by 28% (the median by which the solid metals' calculated surface energies exceed their liquids' measured surface tensions), were 1.3 J/m² too high on average, and their differences hardly beat predicting none (1.15 against 1.26 J/m²). The work functions of 41 faces, nearly all of elements, were 0.31 eV off, and 0.11 eV too low on average. Works between other compounds, and the distance, are unchecked. About a fifth of the library was added after this comparison: most of its magnets, ordered alloys and semimetals, every crystal of over 24 atoms, and those with Pr, Nd or a noble gas.", "properties": {"work of separation": {"bar": "missed, with an error in a change of 1.18 J/m², against a bar of 0.45 and 1.44 for predicting no change", "least_change_taken_as_resolved": "1.45 J/m²"}, "contact potential": {"bar": "missed, with an error in a change of 0.41 eV, against a bar of 0.30 and 0.82 for predicting no change", "least_change_taken_as_resolved": "0.45 eV"}}}, "warnings": ["Nothing tests how far the two crystals would react in time, or whether this interface could be grown. Other faces, endings or oxygen contents can give very different values."], "caution": "Some of these results are doubtful; see the notes after them.", "substrate": {"formula": "Pt2B", "space_group": "P6_3/mmc", "lattice_lengths_A": [2.923, 2.923, 10.326], "face": "(0001)", "cells_in_the_ending": 1, "outer_planes_before_relaxing": "Pt, B at 1.4 Å, Pt at 2.8 Å", "on_the_relaxed_bare_face": "each element's outermost atom lies at a depth of 0.0 Å for Pt and 1.4 Å for B", "bare_work_function_eV": 5.38}, "film": {"formula": "Mo3Si", "space_group": "Pm-3n", "lattice_lengths_A": [4.884, 4.884, 4.884], "face": "(100)", "cells_in_the_ending": 1, "outer_planes_before_relaxing": "Mo, Mo₂Si at 1.2 Å, Mo at 2.4 Å", "on_the_relaxed_bare_face": "each element's outermost atom lies at a depth of 0.0 Å for Mo and 0.9 Å for Si", "note": "The lattice lengths are the unstrained crystal's, and the bare levels the strained film's.", "bare_work_function_eV": 4.14}, "fit": "3 cells of Mo₃Si(100) on 10 of Pt₂B(0001), with [010] along [1-100], in 74.0 Å² and 150 atoms; the film is strained by +3.7% and −0.2% in the plane and −0.6% along its normal", "values": {"work_of_separation_J_per_m2": 4.5, "shortest_distance_across_A": 2.33, "contact_potential_eV": -1.24}, "standard_errors": {"work_of_separation_J_per_m2": 0.17, "contact_potential_eV": 0.24, "shortest_distance_across_A": 0.11}, "definitions": {"work_of_separation_J_per_m2": "The energy to part the interface into two relaxed slabs, with the film still strained.", "shortest_distance_across_A": "The shortest distance between an atom of the substrate and one of the film.", "contact_potential_eV": "The film's work function less the substrate's, on the bare faces that join.", "standard_errors": "Rough allowances for tied endings, a field in a slab, charge in r²SCAN's bands or a semimetal's gap on the k-mesh. They aren't statistical, and leave out the method's own error."}, "search": ["the learned potential PET-MAD, with D3's dispersion, relaxed 32 placings of 2 pairs of endings, and has a work of separation of 4.08 J/m² for this one", "Pt₂B ends, before relaxing and in one cell of its face, in Pt, B at 1.4 Å, Pt at 2.8 Å", "Mo₃Si ends, before relaxing and in one cell of its face, in Mo, Mo₂Si at 1.2 Å, Mo at 2.4 Å"], "other_endings": ["in the same DFT with Mo₃Si ending in Mo₂Si, Mo at 1.2 Å, Mo₂Si at 2.4 Å, which ranks 0.43 J/m² behind: contact potential −0.76 eV and work of separation 4.16 J/m², with a bare work function of 4.63 eV for Mo₃Si and Si–Pt nearest across (its joined cell's furthest atom, of Pt, moved 0.27 Å)", "another pair of endings ties with the first, in this ranking or in the potential's alone, so its values could have come first"], "bonding": "shortest distance across 2.33 Å (Mo–B, the film's atom first); contacts within 1.17 times their covalent radii and 0.7 Å of both atoms' shortest: Mo–B 4.1 per nm² at 2.33–2.54 Å, Si–Pt 6.8 per nm² at 2.33–2.88 Å, Mo–Pt 43.2 per nm² at 2.66–3.23 Å", "structure": {"cell_A": [[0.0, 5.063, 0.0], [-14.616, 0.0, 0.0], [0.0, 0.0, 40.32]], "symbols": "Pt B Pt Pt B Pt Pt B Pt Pt B Pt Pt B Pt Pt B Pt Pt B Pt Pt B Pt Pt B Pt Pt B Pt Pt B Pt Pt B Pt Pt B Pt Pt B Pt Pt B Pt Pt B Pt Pt B Pt Pt B Pt Pt B Pt Pt B Pt Pt B Pt Pt B Pt Pt B Pt Pt B Pt Pt B Pt Pt B Pt Pt B Pt Pt B Pt Pt B Pt Pt B Pt Mo Mo Si Mo Mo Mo Si Mo Mo Mo Si Mo Mo Mo Si Mo Mo Mo Si Mo Mo Mo Si Mo Mo Mo Si Mo Mo Mo Si Mo Mo Mo Si Mo Mo Mo Si Mo Mo Mo Si Mo Mo Mo Si Mo Mo Mo Si Mo Mo Mo Si Mo Mo Mo Si Mo", "substrate_atoms": 90, "positions_from_the_learned_potential_A": [[-11.69, 1.68, 7.39], [-10.23, 0.84, 8.74], [-11.69, 1.69, 10.19], [-10.23, 0.84, 12.56], [-11.69, 1.69, 13.95], [-10.23, 0.84, 15.34], [-11.68, 1.75, 18.24], [-9.99, 1.29, 19.41], [-13.14, 2.11, 20.79], [-13.15, 4.21, 7.39], [-11.69, 3.37, 8.74], [-13.15, 4.22, 10.19], [-11.69, 3.38, 12.56], [-13.15, 4.22, 13.95], [-11.69, 3.38, 15.34], [-13.09, 4.28, 17.83], [-12.1, 3.41, 19.42], [-14.24, 4.66, 20.8], [-8.77, 1.68, 7.39], [-7.3, 0.84, 8.74], [-8.77, 1.69, 10.19], [-7.31, 0.84, 12.56], [-8.77, 1.69, 13.95], [-7.31, 0.84, 15.34], [-8.98, 1.76, 17.68], [-7.64, 0.87, 19.09], [-8.5, 2.27, 20.56], [-10.23, 4.21, 7.39], [-8.76, 3.37, 8.74], [-10.23, 4.22, 10.19], [-8.77, 3.38, 12.56], [-10.23, 4.22, 13.95], [-8.77, 3.38, 15.34], [-10.25, 4.36, 18.97], [-9.56, 4.22, 20.97], [-11.66, 4.55, 21.32], [-5.84, 1.68, 7.39], [-4.38, 0.84, 8.74], [-5.84, 1.69, 10.19], [-4.38, 0.84, 12.56], [-5.85, 1.69, 13.95], [-4.38, 0.84, 15.34], [-6.13, 1.44, 17.66], [-4.98, 1.2, 19.57], [-5.95, 3.15, 19.63], [-7.31, 4.21, 7.39], [-5.84, 3.37, 8.74], [-7.3, 4.22, 10.19], [-5.85, 3.38, 12.56], [-7.31, 4.22, 13.95], [-5.85, 3.38, 15.34], [-7.67, 4.24, 17.78], [-5.7, 3.58, 17.47], [-7.61, 4.91, 21.08], [-2.92, 1.68, 7.39], [-1.46, 0.84, 8.74], [-2.92, 1.69, 10.19], [-1.46, 0.84, 12.56], [-2.92, 1.69, 13.95], [-1.46, 0.84, 15.34], [-3.35, 2.17, 17.78], [-1.79, 0.92, 17.43], [-3.65, 2.26, 20.91], [-4.38, 4.21, 7.39], [-2.92, 3.37, 8.74], [-4.38, 4.22, 10.19], [-2.92, 3.38, 12.56], [-4.38, 4.22, 13.95], [-2.92, 3.38, 15.34], [-4.11, 4.73, 18.2], [-2.85, 3.58, 19.41], [-4.91, 4.95, 21.32], [-14.61, 1.68, 7.39], [-13.15, 0.84, 8.74], [-14.61, 1.69, 10.19], [-13.15, 0.84, 12.56], [-0.0, 1.69, 13.95], [-13.15, 0.84, 15.34], [-14.37, 1.71, 17.45], [-13.55, 0.82, 19.12], [-1.26, 1.43, 19.57], [-1.46, 4.21, 7.39], [-14.61, 3.37, 8.74], [-1.46, 4.22, 10.19], [-14.62, 3.38, 12.56], [-1.46, 4.22, 13.95], [-14.62, 3.38, 15.34], [-1.28, 4.03, 17.95], [-1.01, 3.43, 20.01], [-2.27, 4.59, 21.34], [-3.55, 3.48, 32.78], [-3.55, 0.87, 32.78], [-1.11, 4.7, 32.93], [-1.11, 2.17, 32.01], [-2.33, 4.71, 30.57], [-14.52, 4.71, 30.57], [-3.55, 2.18, 30.56], [-1.12, 2.18, 29.46], [-3.55, 3.44, 28.21], [-3.56, 0.91, 28.21], [-1.12, 4.71, 28.21], [-1.1, 2.17, 27.03], [-2.33, 4.7, 25.82], [-14.51, 4.7, 25.82], [-3.56, 2.18, 25.84], [-1.11, 2.17, 24.59], [-3.57, 3.41, 23.5], [-3.53, 0.93, 23.48], [-1.1, 4.69, 23.47], [-1.15, 2.09, 22.21], [-13.3, 3.48, 32.78], [-13.29, 0.87, 32.78], [-10.86, 4.7, 32.93], [-10.86, 2.17, 32.01], [-12.08, 4.71, 30.57], [-9.65, 4.71, 30.57], [-13.3, 2.18, 30.56], [-10.86, 2.18, 29.46], [-13.3, 3.44, 28.21], [-13.3, 0.91, 28.21], [-10.86, 4.71, 28.21], [-10.87, 2.17, 27.03], [-12.08, 4.7, 25.8], [-9.64, 4.71, 25.83], [-13.29, 2.17, 25.79], [-10.85, 2.17, 24.51], [-13.32, 3.42, 23.42], [-13.32, 0.86, 23.41], [-10.77, 4.7, 23.5], [-10.8, 2.02, 22.13], [-8.42, 3.48, 32.78], [-8.42, 0.87, 32.78], [-5.99, 4.7, 32.93], [-5.99, 2.17, 32.01], [-7.2, 4.71, 30.57], [-4.78, 4.71, 30.57], [-8.43, 2.18, 30.56], [-5.99, 2.18, 29.46], [-8.43, 3.44, 28.21], [-8.43, 0.91, 28.21], [-5.99, 4.71, 28.21], [-6.0, 2.18, 27.01], [-7.21, 4.72, 25.81], [-4.78, 4.71, 25.81], [-8.43, 2.19, 25.8], [-6.0, 2.19, 24.54], [-8.41, 3.43, 23.4], [-8.45, 0.91, 23.44], [-6.05, 4.71, 23.42], [-6.19, 2.19, 22.09]], "relaxed_positions_A": [[-11.69, 1.68, 7.39], [-10.23, 0.84, 8.74], [-11.69, 1.69, 10.19], [-10.23, 0.84, 12.56], [-11.69, 1.69, 13.95], [-10.23, 0.84, 15.34], [-11.6, 1.7, 18.39], [-9.95, 1.17, 19.49], [-13.16, 2.05, 20.72], [-13.15, 4.21, 7.39], [-11.69, 3.37, 8.74], [-13.15, 4.22, 10.19], [-11.69, 3.38, 12.56], [-13.15, 4.22, 13.95], [-11.69, 3.38, 15.34], [-12.97, 4.27, 17.82], [-12.06, 3.45, 19.49], [-14.3, 4.53, 21.01], [-8.77, 1.68, 7.39], [-7.3, 0.84, 8.74], [-8.77, 1.69, 10.19], [-7.31, 0.84, 12.56], [-8.77, 1.69, 13.95], [-7.31, 0.84, 15.34], [-8.99, 1.74, 17.68], [-7.69, 0.74, 19.09], [-8.5, 2.25, 20.55], [-10.23, 4.21, 7.39], [-8.76, 3.37, 8.74], [-10.23, 4.22, 10.19], [-8.77, 3.38, 12.56], [-10.23, 4.22, 13.95], [-8.77, 3.38, 15.34], [-10.11, 4.17, 19.27], [-9.6, 4.14, 21.5], [-11.69, 4.79, 21.35], [-5.84, 1.68, 7.39], [-4.38, 0.84, 8.74], [-5.84, 1.69, 10.19], [-4.38, 0.84, 12.56], [-5.85, 1.69, 13.95], [-4.38, 0.84, 15.34], [-6.16, 1.31, 17.71], [-4.87, 1.07, 19.4], [-5.95, 3.12, 19.61], [-7.31, 4.21, 7.39], [-5.84, 3.37, 8.74], [-7.3, 4.22, 10.19], [-5.85, 3.38, 12.56], [-7.31, 4.22, 13.95], [-5.85, 3.38, 15.34], [-7.82, 4.18, 17.73], [-5.9, 3.41, 17.46], [-7.67, 4.84, 21.0], [-2.92, 1.68, 7.39], [-1.46, 0.84, 8.74], [-2.92, 1.69, 10.19], [-1.46, 0.84, 12.56], [-2.92, 1.69, 13.95], [-1.46, 0.84, 15.34], [-3.32, 1.96, 17.84], [-1.58, 0.9, 17.44], [-3.61, 2.18, 20.78], [-4.38, 4.21, 7.39], [-2.92, 3.37, 8.74], [-4.38, 4.22, 10.19], [-2.92, 3.38, 12.56], [-4.38, 4.22, 13.95], [-2.92, 3.38, 15.34], [-4.17, 4.54, 17.93], [-2.9, 3.59, 19.29], [-4.97, 4.95, 21.27], [-14.61, 1.68, 7.39], [-13.15, 0.84, 8.74], [-14.61, 1.69, 10.19], [-13.15, 0.84, 12.56], [0.0, 1.69, 13.95], [-13.15, 0.84, 15.34], [-14.25, 1.76, 17.48], [-13.57, 0.69, 19.16], [-1.16, 1.32, 19.57], [-1.46, 4.21, 7.39], [-14.61, 3.37, 8.74], [-1.46, 4.22, 10.19], [-14.62, 3.38, 12.56], [-1.46, 4.22, 13.95], [-14.62, 3.38, 15.34], [-1.29, 3.94, 17.88], [-1.03, 3.37, 19.91], [-2.37, 4.57, 21.23], [-3.55, 3.5, 32.74], [-3.54, 0.9, 32.74], [-1.11, 4.73, 32.89], [-1.11, 2.2, 31.98], [-2.33, 4.73, 30.54], [-14.52, 4.73, 30.54], [-3.55, 2.2, 30.53], [-1.11, 2.2, 29.43], [-3.55, 3.47, 28.18], [-3.55, 0.94, 28.18], [-1.11, 4.73, 28.18], [-1.11, 2.2, 26.98], [-2.32, 4.74, 25.76], [-14.52, 4.74, 25.76], [-3.56, 2.2, 25.78], [-1.11, 2.22, 24.55], [-3.58, 3.44, 23.43], [-3.55, 0.97, 23.43], [-1.07, 4.75, 23.35], [-1.08, 2.16, 22.14], [-13.29, 3.5, 32.74], [-13.29, 0.9, 32.74], [-10.86, 4.73, 32.89], [-10.85, 2.2, 31.98], [-12.07, 4.73, 30.54], [-9.65, 4.73, 30.54], [-13.29, 2.2, 30.53], [-10.86, 2.2, 29.43], [-13.29, 3.47, 28.18], [-13.3, 0.94, 28.18], [-10.86, 4.73, 28.18], [-10.86, 2.2, 26.98], [-12.07, 4.73, 25.78], [-9.63, 4.74, 25.81], [-13.28, 2.21, 25.77], [-10.85, 2.21, 24.51], [-13.27, 3.43, 23.39], [-13.28, 0.96, 23.4], [-10.77, 4.76, 23.49], [-10.82, 2.23, 22.1], [-8.42, 3.5, 32.74], [-8.42, 0.9, 32.74], [-5.98, 4.73, 32.89], [-5.98, 2.2, 31.98], [-7.2, 4.73, 30.54], [-4.78, 4.73, 30.54], [-8.42, 2.2, 30.53], [-5.99, 2.2, 29.43], [-8.42, 3.47, 28.18], [-8.42, 0.94, 28.18], [-5.99, 4.73, 28.18], [-6.0, 2.21, 26.97], [-7.2, 4.74, 25.78], [-4.78, 4.73, 25.76], [-8.43, 2.2, 25.77], [-6.0, 2.18, 24.52], [-8.44, 3.44, 23.39], [-8.44, 0.96, 23.37], [-6.06, 4.72, 23.39], [-6.08, 2.27, 22.12]], "largest_force_eV_per_A": 0.071}, "notes_on_the_results": {"warnings": ["The joined cell has rearranged, moving an atom of B in Pt₂B by 2.6 Å, and another search could end elsewhere.", "The crystals have begun to react or mix, and the values include that. These atoms have lost at least half of their shortest bonds to their own crystal, and are bonded to the other: 1 Pt of Pt₂B (from B to Si)."]}, "run_times": ["structure search with the learned potential PET-MAD and D3 (150 atoms): 247 s on 16 vCPUs (Intel Xeon).", "r²SCAN+rVV10 relaxation of a slab in our DFT code, 5 runs (60 to 150 atoms): 75 to 1,234 s each on 16 vCPUs (Intel Xeon).", "r²SCAN+rVV10 single point of a slab in our DFT code, 5 runs (60 to 150 atoms): 28 to 335 s each on 16 vCPUs (AMD EPYC, Intel Xeon)."]}